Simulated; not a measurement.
{"formula": "CuZn2GaTe4", "space_group": "I-42m", "property": "quasiparticle band gap", "method": {"name": "G₀W₀ from r²SCAN with the DFT code's correction for the incomplete basis, without phonons or spin–orbit coupling, but for the values that name the coupling", "program": "The DFT code, with the basis correction from", "known_error": "In our tests on 40 compounds of Cu, G₀W₀ from r²SCAN with the basis correction and the self-energy's diagonal alone missed 26 measured band gaps by 0.3 eV on average (by 14% in the median) and by 0.8 at worst, and was too wide in 6 and too narrow in 20. It lay from 0.19 eV below to 0.78 eV above the 14 measured optical gaps, which excitons can lower, and differed from them by 7% in the median. Spin–orbit coupling was included in those tests."}, "notes": ["For the gap with spin–orbit coupling, each band edge is moved as the coupling moves it in r²SCAN."], "structure": {"cell": {"a": 6.041, "c": 12.051}, "sites": [["Cu", "2a", 0, 0, 0], ["Zn", "4d", 0, 0.5, 0.25], ["Ga", "2b", 0, 0, 0.5], ["Te", "8i", 0.245, 0.245, 0.1228]], "relaxed_in": "r²SCAN+rVV10", "starting_structure": "a calculated one from the Materials Project"}, "values": {"band_gap_eV": 1.89, "gap_type": "direct", "valence_top_at": "Γ", "conduction_bottom_at": "Γ", "least_direct_gap_eV": 1.89, "numerical_error_eV": 0.25, "quasiparticle_weight_at_valence_top": 0.75, "quasiparticle_weight_at_conduction_bottom": 0.79, "gap_between_the_same_states_in_r²SCAN_eV": 1.2, "gap_between_the_same_states_with_bare_exchange_eV": 7.9, "band_gap_with_spin_orbit_eV": 1.69, "least_direct_gap_with_spin_orbit_eV": 1.69}, "ground_state": {"method": "r²SCAN+rVV10", "program": "dft", "energy_above_hull_meV_per_atom": 5, "band_gap_eV": 1.18, "band_gap_with_spin_orbit_eV": 0.98, "magnetic_order": "none"}, "notes_on_the_results": {"notes": ["G₀W₀ starts from r²SCAN without rVV10, whose gap on this structure is 1.20 eV.", "On 64 k-points, with the screening and the empty bands cut off at 100 eV, G₀W₀'s gap is an unconverged 1.72 eV between the final edge states. Extrapolating the mesh, from 32 and 64 points, changes that by +0.03 eV. The DFT code's own correction for the incomplete basis, taken from two further runs on that finer mesh, one without it and one with it and with the program's own choice of bands and screening cutoff, changes it by +0.15 eV. The numerical error is about ±0.25 eV, mostly from the basis. The basis's share of that error isn't measured for this crystal, but is taken as 40% of the correction, and at least 0.25 eV.", "The compact d levels of Cu and Zn converge very slowly with the basis in GW, so where they form a band edge, the gap rests on the DFT code's correction for that basis, and may be off by a few tenths of an eV. Its accuracy isn't established for Zn, where the error may be larger.", "As is usual, this G₀W₀ takes only the self-energy's diagonal, and linearises the quasiparticle equation. The weights Z are from the runs without the basis correction.", "The DFT code gives the quasiparticle levels and their correction for the basis, and our own scripts extrapolate them in k-points and interpolate them onto a denser mesh of k-points."]}, "run_times": {"this_property": ["G₀W₀@r²SCAN quasiparticle energies with their ground state (8 atoms, 32 k-points, 559 bands, 100 eV screening cutoff): 59 s on 4 vCPUs (AMD EPYC).", "G₀W₀@r²SCAN quasiparticle energies with their ground state (8 atoms, 4×4×4 k-mesh, 559 bands, 100 eV screening cutoff): 41 s on 16 vCPUs (AMD EPYC).", "r²SCAN+rVV10 single point with band energies (8 atoms, 75 k-points, bands at 10 k-points): 14 s on 4 vCPUs (AMD EPYC).", "G₀W₀@r²SCAN quasiparticle energies without the basis correction, with their ground state (8 atoms, 4×4×4 k-mesh, 559 bands, 100 eV screening cutoff): 1.8 min on 4 vCPUs (Intel Xeon).", "G₀W₀@r²SCAN quasiparticle energies with the basis correction, with their ground state (8 atoms, 4×4×4 k-mesh, 353 bands, 100 eV screening cutoff): 99 s on 4 vCPUs (Intel Xeon).", "r²SCAN single point, 2 runs (8 atoms): 11 s (75 k-points) and 18 s (200 k-points) on 4 vCPUs (AMD EPYC).", "r²SCAN single point with band energies, 2 runs (8 atoms, 75 k-points): 15 s (bands at 17 k-points) and 20 s (bands at 49 k-points) on 4 vCPUs (AMD EPYC).", "r²SCAN+SOC single point with band energies (8 atoms, 75 k-points, with a search for the band edges over many further k-points): 21 s on 16 vCPUs (AMD EPYC).", "Together these used 40 vCPU-minutes."]}}